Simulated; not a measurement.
{"formula": "YVGe3", "space_group": "P6_3/mmc", "property": "plasma frequency and Fermi velocity", "method": {"name": "r²SCAN", "program": "The DFT code and BoltzTraP2 26.3.1", "known_error": "In our tests on 28 metals, its plasma frequencies missed the measured ones by 13% in the median and were mostly too high, most of all in the magnets Fe and FeSn, at 1.7 and 2.6 times the measured."}, "notes": ["BoltzTraP2 interpolated the bands from 376 irreducible k-points. The sums over the Fermi surface are at 300 K, without spin–orbit coupling. The plasma frequency is Drude's, unscreened. All electrons are taken to have one mean free path λ, which isn't calculated. Correlations that make electrons heavier are left out.", "These are the figures of the magnetic order that is given, and can change much with that order.", "The remaining notes are on the crystal's structure and ground state.", "r²SCAN can give a metal moments that are too large, or that the real one lacks, and can choose the wrong order."], "caution": "Some of these results are doubtful; see the notes after them.", "structure": {"cell": {"a": 6.153, "c": 5.648}, "sites": [["Y", "2c", "1/3", "2/3", 0.25], ["V", "2a", 0, 0, 0], ["Ge", "6h", 0.8026, 0.6052, 0.25]], "relaxed_in": "r²SCAN", "starting_structure": "a calculated one from the Alexandria database"}, "values": {"plasma_frequency_eV": 0.9, "rms_fermi_velocity_1e5_m_per_s": 1.94, "resistivity_times_mean_free_path_1e-16_ohm_m2": 134, "lowest_plasma_frequency_eV": 0.62, "highest_plasma_frequency_eV": 1.0, "resistivity_times_mean_free_path_along_best_axis_1e-16_ohm_m2": 113, "resistivity_times_mean_free_path_along_worst_axis_1e-16_ohm_m2": 215}, "ground_state": {"method": "r²SCAN", "program": "dft", "energy_above_hull_meV_per_atom": 31, "magnetic_order": "antiferromagnetic"}, "notes_on_the_results": {"notes": ["The plasma frequency is 1.00 eV in the ab plane and 0.62 along c, with a root mean square of 0.90. On their own k-mesh, these sums have 0.15 states per eV and atom at the Fermi level.", "The resistivity times λ is 113 × 10⁻¹⁶ Ω m² in the ab plane and 215 along c, with a harmonic mean of 134.", "In this method it has few carriers, whose number rests on a slight overlap of the bands, so these figures are only rough."]}, "run_times": {"this_property": ["r²SCAN single point with band energies, 5 runs (10 atoms, 576 k-points, spin-polarised): from 20 s (bands at 65 k-points) to 34 s (bands at 320 k-points) on 16 vCPUs (AMD EPYC), summing to 2.2 min.", "BoltzTraP2, band interpolation and Boltzmann transport, 3 runs (10 atoms, 10 bands): from 4 s (65 irreducible k-points) to 4 s (376 irreducible k-points) on 4 vCPUs (AMD EPYC), summing to 12 s.", "Together these used 37 vCPU-minutes."]}}